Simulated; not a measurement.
{"series": "The cleavage of A7 Bi", "what_changes": "the plane", "about": "These values are gathered from the members' own records, and the series may have further members that aren't given here. A pair of members is compared in the methods that have both. The methods disagree on it if two put it in opposite orders, each by more than any stated margin, and it's otherwise too close to tell if one is within that margin. Signs are counted likewise. A percentage is null where the mean size is within the margin. Agreement between methods doesn't show that they're right.", "quantities": [{"quantity": "the lowest relaxed work of separation, in J/m²", "methods_and_checks": ["The work of separation is the energy to part the crystal at a cut, per unit area, and so is the sum of the two new faces' energies. The rigid one moves the two sides apart with no atom relaxed, and the traction is its slope with the opening. r²SCAN relaxed a member in VASP 6.6.1 (a patched build), and any other functional is a single point on its structures, strained to its own lattice but for HSE06 and r²SCAN+rVV10. The main method missed its check against published measurements, most of them taken from abstracts or at second hand: Griffith's toughness was off by 64% (1.3 MPa√m) at the median of 12 measured planes of metallic crystals, and too low in 9, as plastic flow adds to the real one, and the order was right in 60% of the pairs whose measurements differ by over 30%. The plane of lowest toughness was one that is seen to cleave most readily in 36 of 47 crystals."], "members": [{"member": "(0 0 0 1)", "r2SCAN": 0.332, "PBEsol": 0.547, "RPBE": 0.114, "r2SCAN+rVV10": 0.602}, {"member": "(1 0 -1 1)", "note": "The narrow slab's relaxation reaches its held middle, whose bonds changed by up to 4.8% and whose forces reach 0.4 eV/Å. So a thicker slab may give a lower work. The wider slab's relaxation reaches its held middle, whose bonds changed by up to 8.4% and whose forces reach 0.2 eV/Å. So a thicker slab may give a lower work. ", "r2SCAN": 0.895, "PBEsol": 0.868, "RPBE": 0.542, "r2SCAN+rVV10": 1.196}, {"member": "(0 1 -1 2)", "note": "The clean slab's relaxation reaches its held middle, whose bonds changed by up to 6.9% and whose forces reach 0.4 eV/Å. So a thicker slab may give a lower work. ", "r2SCAN": 0.582, "PBEsol": 0.668, "RPBE": 0.337, "r2SCAN+rVV10": 0.801}, {"member": "(1 1 -2 0)", "note": "The wider slab's relaxation reaches its held middle, whose bonds changed by up to 4.2% and whose forces reach 0.1 eV/Å. So a thicker slab may give a lower work. ", "r2SCAN": 0.845, "PBEsol": 0.898, "RPBE": 0.504, "r2SCAN+rVV10": 1.144}], "agreement": {"margin": 0.03, "all methods": {"on_each_member's_sign": {"agree": 4, "disagree": 0}, "on_each_pair's_order": {"agree": 5, "disagree": 0, "too_close_to_tell": 1}}, "PBEsol against r2SCAN": {"on_each_member's_sign": {"agree": 4, "disagree": 0}, "on_each_pair's_order": {"agree": 5, "disagree": 0, "too_close_to_tell": 1}, "mean_difference": 0.0818, "mean_absolute_difference_as_percent_of_the_mean_size": 14.4, "mean_absolute_difference_in_changes_between_members_as_percent_of_their_mean_size": 38.9}, "RPBE against r2SCAN": {"on_each_member's_sign": {"agree": 4, "disagree": 0}, "on_each_pair's_order": {"agree": 6, "disagree": 0}, "mean_difference": -0.289, "mean_absolute_difference_as_percent_of_the_mean_size": 43.6, "mean_absolute_difference_in_changes_between_members_as_percent_of_their_mean_size": 25.7}, "r2SCAN+rVV10 against r2SCAN": {"on_each_member's_sign": {"agree": 4, "disagree": 0}, "on_each_pair's_order": {"agree": 6, "disagree": 0}, "mean_difference": 0.272, "mean_absolute_difference_as_percent_of_the_mean_size": 41.0, "mean_absolute_difference_in_changes_between_members_as_percent_of_their_mean_size": 14.1}}}, {"quantity": "the rigid work of separation, in J/m²", "methods_and_checks": ["The work of separation is the energy to part the crystal at a cut, per unit area, and so is the sum of the two new faces' energies. The rigid one moves the two sides apart with no atom relaxed, and the traction is its slope with the opening. r²SCAN relaxed a member in VASP 6.6.1 (a patched build), and any other functional is a single point on its structures, strained to its own lattice but for HSE06 and r²SCAN+rVV10. The main method missed its check against published measurements, most of them taken from abstracts or at second hand: Griffith's toughness was off by 64% (1.3 MPa√m) at the median of 12 measured planes of metallic crystals, and too low in 9, as plastic flow adds to the real one, and the order was right in 60% of the pairs whose measurements differ by over 30%. The plane of lowest toughness was one that is seen to cleave most readily in 36 of 47 crystals."], "members": [{"member": "(0 0 0 1)", "r2SCAN": 0.333, "PBEsol": 0.545, "RPBE": 0.116, "r2SCAN+rVV10": 0.598}, {"member": "(1 0 -1 1)", "note": "The narrow slab's relaxation reaches its held middle, whose bonds changed by up to 4.8% and whose forces reach 0.4 eV/Å. So a thicker slab may give a lower work. The wider slab's relaxation reaches its held middle, whose bonds changed by up to 8.4% and whose forces reach 0.2 eV/Å. So a thicker slab may give a lower work. ", "r2SCAN": 1.224, "PBEsol": 1.217, "RPBE": 0.902, "r2SCAN+rVV10": 1.489}, {"member": "(0 1 -1 2)", "note": "The clean slab's relaxation reaches its held middle, whose bonds changed by up to 6.9% and whose forces reach 0.4 eV/Å. So a thicker slab may give a lower work. ", "r2SCAN": 0.935, "PBEsol": 0.908, "RPBE": 0.667, "r2SCAN+rVV10": 1.185}, {"member": "(1 1 -2 0)", "note": "The wider slab's relaxation reaches its held middle, whose bonds changed by up to 4.2% and whose forces reach 0.1 eV/Å. So a thicker slab may give a lower work. ", "r2SCAN": 1.31, "PBEsol": 1.276, "RPBE": 0.967, "r2SCAN+rVV10": 1.571}], "agreement": {"margin": 0.03, "all methods": {"on_each_member's_sign": {"agree": 4, "disagree": 0}, "on_each_pair's_order": {"agree": 6, "disagree": 0}}, "PBEsol against r2SCAN": {"on_each_member's_sign": {"agree": 4, "disagree": 0}, "on_each_pair's_order": {"agree": 6, "disagree": 0}, "mean_difference": 0.036, "mean_absolute_difference_as_percent_of_the_mean_size": 7.4, "mean_absolute_difference_in_changes_between_members_as_percent_of_their_mean_size": 23.5}, "RPBE against r2SCAN": {"on_each_member's_sign": {"agree": 4, "disagree": 0}, "on_each_pair's_order": {"agree": 6, "disagree": 0}, "mean_difference": -0.288, "mean_absolute_difference_as_percent_of_the_mean_size": 30.2, "mean_absolute_difference_in_changes_between_members_as_percent_of_their_mean_size": 13.4}, "r2SCAN+rVV10 against r2SCAN": {"on_each_member's_sign": {"agree": 4, "disagree": 0}, "on_each_pair's_order": {"agree": 6, "disagree": 0}, "mean_difference": 0.26, "mean_absolute_difference_as_percent_of_the_mean_size": 27.4, "mean_absolute_difference_in_changes_between_members_as_percent_of_their_mean_size": 1.5}}}, {"quantity": "the peak of the rigid traction, in GPa", "methods_and_checks": ["The work of separation is the energy to part the crystal at a cut, per unit area, and so is the sum of the two new faces' energies. The rigid one moves the two sides apart with no atom relaxed, and the traction is its slope with the opening. r²SCAN relaxed a member in VASP 6.6.1 (a patched build), and any other functional is a single point on its structures, strained to its own lattice but for HSE06 and r²SCAN+rVV10. The main method missed its check against published measurements, most of them taken from abstracts or at second hand: Griffith's toughness was off by 64% (1.3 MPa√m) at the median of 12 measured planes of metallic crystals, and too low in 9, as plastic flow adds to the real one, and the order was right in 60% of the pairs whose measurements differ by over 30%. The plane of lowest toughness was one that is seen to cleave most readily in 36 of 47 crystals."], "members": [{"member": "(0 0 0 1)", "r2SCAN": 1.81, "PBEsol": 3.1, "RPBE": 0.82, "r2SCAN+rVV10": 2.63}, {"member": "(1 0 -1 1)", "note": "The narrow slab's relaxation reaches its held middle, whose bonds changed by up to 4.8% and whose forces reach 0.4 eV/Å. So a thicker slab may give a lower work. The wider slab's relaxation reaches its held middle, whose bonds changed by up to 8.4% and whose forces reach 0.2 eV/Å. So a thicker slab may give a lower work. ", "r2SCAN": 6.81, "PBEsol": 7.14, "RPBE": 5.28, "r2SCAN+rVV10": 7.51}, {"member": "(0 1 -1 2)", "note": "The clean slab's relaxation reaches its held middle, whose bonds changed by up to 6.9% and whose forces reach 0.4 eV/Å. So a thicker slab may give a lower work. ", "r2SCAN": 6.62, "PBEsol": 6.71, "RPBE": 5.12, "r2SCAN+rVV10": 7.35}, {"member": "(1 1 -2 0)", "note": "The wider slab's relaxation reaches its held middle, whose bonds changed by up to 4.2% and whose forces reach 0.1 eV/Å. So a thicker slab may give a lower work. ", "r2SCAN": 7.92, "PBEsol": 8.06, "RPBE": 6.22, "r2SCAN+rVV10": 8.59}], "agreement": {"margin": 0.3, "all methods": {"on_each_member's_sign": {"agree": 4, "disagree": 0}, "on_each_pair's_order": {"agree": 5, "disagree": 0, "too_close_to_tell": 1}}, "PBEsol against r2SCAN": {"on_each_member's_sign": {"agree": 4, "disagree": 0}, "on_each_pair's_order": {"agree": 5, "disagree": 0, "too_close_to_tell": 1}, "mean_difference": 0.463, "mean_absolute_difference_as_percent_of_the_mean_size": 8.0, "mean_absolute_difference_in_changes_between_members_as_percent_of_their_mean_size": 20.5}, "RPBE against r2SCAN": {"on_each_member's_sign": {"agree": 4, "disagree": 0}, "on_each_pair's_order": {"agree": 5, "disagree": 0, "too_close_to_tell": 1}, "mean_difference": -1.43, "mean_absolute_difference_as_percent_of_the_mean_size": 24.7, "mean_absolute_difference_in_changes_between_members_as_percent_of_their_mean_size": 11.7}, "r2SCAN+rVV10 against r2SCAN": {"on_each_member's_sign": {"agree": 4, "disagree": 0}, "on_each_pair's_order": {"agree": 5, "disagree": 0, "too_close_to_tell": 1}, "mean_difference": 0.73, "mean_absolute_difference_as_percent_of_the_mean_size": 12.6, "mean_absolute_difference_in_changes_between_members_as_percent_of_their_mean_size": 2.6}}}, {"quantity": "Griffith's toughness at its least, in MPa√m", "methods_and_checks": ["The work of separation is the energy to part the crystal at a cut, per unit area, and so is the sum of the two new faces' energies. The rigid one moves the two sides apart with no atom relaxed, and the traction is its slope with the opening. r²SCAN relaxed a member in VASP 6.6.1 (a patched build), and any other functional is a single point on its structures, strained to its own lattice but for HSE06 and r²SCAN+rVV10. The main method missed its check against published measurements, most of them taken from abstracts or at second hand: Griffith's toughness was off by 64% (1.3 MPa√m) at the median of 12 measured planes of metallic crystals, and too low in 9, as plastic flow adds to the real one, and the order was right in 60% of the pairs whose measurements differ by over 30%. The plane of lowest toughness was one that is seen to cleave most readily in 36 of 47 crystals."], "members": [{"member": "(0 0 0 1)", "r2SCAN": 0.085}, {"member": "(1 0 -1 1)", "note": "The narrow slab's relaxation reaches its held middle, whose bonds changed by up to 4.8% and whose forces reach 0.4 eV/Å. So a thicker slab may give a lower work. The wider slab's relaxation reaches its held middle, whose bonds changed by up to 8.4% and whose forces reach 0.2 eV/Å. So a thicker slab may give a lower work. ", "r2SCAN": 0.177}, {"member": "(0 1 -1 2)", "note": "The clean slab's relaxation reaches its held middle, whose bonds changed by up to 6.9% and whose forces reach 0.4 eV/Å. So a thicker slab may give a lower work. ", "r2SCAN": 0.143}, {"member": "(1 1 -2 0)", "note": "The wider slab's relaxation reaches its held middle, whose bonds changed by up to 4.2% and whose forces reach 0.1 eV/Å. So a thicker slab may give a lower work. ", "r2SCAN": 0.177}]}]}